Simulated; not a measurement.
{"formula": "Rb6HgS4", "space_group": "P6_3mc", "property": "infrared spectrum", "method": {"name": "r²SCAN+rVV10, from the harmonic vibrations at Γ and the Born charges, with the response to a field in r²SCAN", "program": "dft", "known_error": "In our tests of r²SCAN on 200 measured infrared and Raman lines of 41 crystals, half of the frequencies were within 1.6% and nine in ten within 7%, soft ones worst, but no intensity was compared with a measurement."}, "notes": ["By symmetry, the optical modes are 11E2, seen in Raman spectra alone; 7A1 + 10E1, seen in both Raman and infrared spectra; and 3A2 + 8B1 + 3B2, seen in neither.", "Only a few kinds of bond are examined in naming a mode's motion, so it may also stretch others.", "The lines are at their harmonic, transverse frequencies. Stability away from Γ wasn't calculated. Intensities are areas, averaged over directions and for a mole of the formula as it's written. A relative one has the largest as 100, and is null where symmetry forbids the line. Brackets give the direction of the field that is absorbed. Only the main shares of the kinetic energy are given.", "The values leave out spin–orbit coupling.", "The remaining notes are on the crystal's structure and ground state.", "The gap in r²SCAN+rVV10 is typically 20 to 30% too narrow, by our tests."], "caution": "Some of these results are doubtful; see the notes after them.", "values": {"infrared_active_lines": 17, "strongest_line_cm-1": 156, "its_intensity_km_per_mol": 692, "total_intensity_km_per_mol": 1997, "highest_polar_longitudinal_frequency_cm-1": 249, "lines": [{"frequency_cm-1": 42, "symmetry": "E2", "relative_intensity": null, "raman_active": true, "kinetic_energy": "Rb 83%"}, {"frequency_cm-1": 44, "symmetry": "B1", "relative_intensity": null, "raman_active": false, "kinetic_energy": "Hg 73%, Rb 21%", "motion": "shifts HgS₄ groups"}, {"frequency_cm-1": 47, "symmetry": "E1 (⊥ c)", "relative_intensity": 0, "raman_active": true, "kinetic_energy": "Rb 82%"}, {"frequency_cm-1": 49, "symmetry": "E2", "relative_intensity": null, "raman_active": true, "kinetic_energy": "Hg 65%, Rb 27%"}, {"frequency_cm-1": 55, "symmetry": "A1 (∥ c)", "relative_intensity": 0, "raman_active": true, "kinetic_energy": "Hg 52%, Rb 47%"}, {"frequency_cm-1": 55, "symmetry": "E1 (⊥ c)", "relative_intensity": 1, "raman_active": true, "kinetic_energy": "Rb 78%"}, {"frequency_cm-1": 56, "symmetry": "E2", "relative_intensity": null, "raman_active": true, "kinetic_energy": "Rb 95%"}, {"frequency_cm-1": 64, "symmetry": "E2", "relative_intensity": null, "raman_active": true, "kinetic_energy": "Rb 97%"}, {"frequency_cm-1": 64, "symmetry": "B1", "relative_intensity": null, "raman_active": false, "kinetic_energy": "Rb 85%"}, {"frequency_cm-1": 65, "symmetry": "B2", "relative_intensity": null, "raman_active": false, "kinetic_energy": "Rb 98%"}, {"frequency_cm-1": 70, "symmetry": "E2", "relative_intensity": null, "raman_active": true, "kinetic_energy": "Rb 95%"}, {"frequency_cm-1": 70, "symmetry": "A2", "relative_intensity": null, "raman_active": false, "kinetic_energy": "Rb 98%"}, {"frequency_cm-1": 72, "symmetry": "E1 (⊥ c)", "relative_intensity": 0, "raman_active": true, "kinetic_energy": "Rb 74%, Hg 26%"}, {"frequency_cm-1": 73, "symmetry": "A2", "relative_intensity": null, "raman_active": false, "kinetic_energy": "Rb 81%, S 19%"}, {"frequency_cm-1": 74, "symmetry": "A1 (∥ c)", "relative_intensity": 0, "raman_active": true, "kinetic_energy": "Rb 92%"}, {"frequency_cm-1": 77, "symmetry": "B1", "relative_intensity": null, "raman_active": false, "kinetic_energy": "Rb 96%"}, {"frequency_cm-1": 78, "symmetry": "A1 (∥ c)", "relative_intensity": 0, "raman_active": true, "kinetic_energy": "Rb 97%"}, {"frequency_cm-1": 79, "symmetry": "B2", "relative_intensity": null, "raman_active": false, "kinetic_energy": "Rb 74%, S 26%"}, {"frequency_cm-1": 81, "symmetry": "E1 (⊥ c)", "relative_intensity": 3, "raman_active": true, "kinetic_energy": "Rb 87%"}, {"frequency_cm-1": 82, "symmetry": "E2", "relative_intensity": null, "raman_active": true, "kinetic_energy": "Rb 86%"}, {"frequency_cm-1": 86, "symmetry": "A1 (∥ c)", "relative_intensity": 0, "raman_active": true, "kinetic_energy": "Rb 88%"}, {"frequency_cm-1": 87, "symmetry": "E1 (⊥ c)", "relative_intensity": 0, "raman_active": true, "kinetic_energy": "Rb 96%"}, {"frequency_cm-1": 97, "symmetry": "B1", "relative_intensity": null, "raman_active": false, "kinetic_energy": "Rb 94%"}, {"frequency_cm-1": 102, "symmetry": "B1", "relative_intensity": null, "raman_active": false, "kinetic_energy": "Rb 98%"}, {"frequency_cm-1": 102, "symmetry": "E2", "relative_intensity": null, "raman_active": true, "kinetic_energy": "Rb 86%"}, {"frequency_cm-1": 104, "symmetry": "E1 (⊥ c)", "relative_intensity": 0, "raman_active": true, "kinetic_energy": "Rb 85%"}, {"frequency_cm-1": 145, "symmetry": "E1 (⊥ c)", "relative_intensity": 35, "raman_active": true, "kinetic_energy": "S 90%", "motion": "turns HgS₄ groups"}, {"frequency_cm-1": 146, "symmetry": "E2", "relative_intensity": null, "raman_active": true, "kinetic_energy": "S 86%", "motion": "turns HgS₄ groups"}, {"frequency_cm-1": 151, "symmetry": "A1 (∥ c)", "relative_intensity": 89, "raman_active": true, "kinetic_energy": "S 84%"}, {"frequency_cm-1": 156, "symmetry": "E1 (⊥ c)", "relative_intensity": 100, "raman_active": true, "kinetic_energy": "S 84%, Rb 16%"}, {"frequency_cm-1": 157, "symmetry": "B2", "relative_intensity": null, "raman_active": false, "kinetic_energy": "S 73%, Rb 27%", "motion": "turns HgS₄ groups"}, {"frequency_cm-1": 157, "symmetry": "A2", "relative_intensity": null, "raman_active": false, "kinetic_energy": "S 79%, Rb 21%", "motion": "turns HgS₄ groups"}, {"frequency_cm-1": 160, "symmetry": "E2", "relative_intensity": null, "raman_active": true, "kinetic_energy": "S 87%", "motion": "bends HgS₄ groups"}, {"frequency_cm-1": 161, "symmetry": "B1", "relative_intensity": null, "raman_active": false, "kinetic_energy": "S 93%"}, {"frequency_cm-1": 169, "symmetry": "E1 (⊥ c)", "relative_intensity": 0, "raman_active": true, "kinetic_energy": "S 90%", "motion": "bends HgS₄ groups"}, {"frequency_cm-1": 176, "symmetry": "E2", "relative_intensity": null, "raman_active": true, "kinetic_energy": "S 94%", "motion": "bends HgS₄ groups"}, {"frequency_cm-1": 209, "symmetry": "A1 (∥ c)", "relative_intensity": 12, "raman_active": true, "kinetic_energy": "S 96%", "motion": "stretches Hg–S antisymmetrically"}, {"frequency_cm-1": 210, "symmetry": "B1", "relative_intensity": null, "raman_active": false, "kinetic_energy": "S 97%", "motion": "stretches Hg–S antisymmetrically"}, {"frequency_cm-1": 210, "symmetry": "E2", "relative_intensity": null, "raman_active": true, "kinetic_energy": "S 95%", "motion": "stretches Hg–S antisymmetrically"}, {"frequency_cm-1": 214, "symmetry": "E1 (⊥ c)", "relative_intensity": 47, "raman_active": true, "kinetic_energy": "S 93%", "motion": "stretches Hg–S antisymmetrically"}, {"frequency_cm-1": 249, "symmetry": "A1 (∥ c)", "relative_intensity": 0, "raman_active": true, "kinetic_energy": "S 100%", "motion": "stretches Hg–S symmetrically"}, {"frequency_cm-1": 250, "symmetry": "B1", "relative_intensity": null, "raman_active": false, "kinetic_energy": "S 99%", "motion": "stretches Hg–S symmetrically"}]}, "structure": {"cell": {"a": 10.343, "c": 7.876}, "sites": [["Rb", "6c", 0.1488, 0.8512, 0], ["Rb", "6c", 0.4732, 0.5268, 0.3212], ["Hg", "2b", "1/3", "2/3", 0.6987], ["S", "2b", "1/3", "2/3", 0.0344], ["S", "6c", 0.1937, 0.8063, 0.5999]], "relaxed_in": "r²SCAN+rVV10", "starting_structure": "a calculated one from the Materials Project"}, "ground_state": {"method": "r²SCAN+rVV10", "program": "dft", "energy_above_hull_meV_per_atom": 0, "magnetic_order": "none"}, "notes_on_the_results": {"notes": ["The second strongest line, at 151 cm⁻¹, is 89% as strong as the strongest, so a small error could make them change places.", "The Born charges, as means over directions and each element's atoms, are 1.09 for Rb, 1.93 for Hg and −2.12 for S. A line's dipole needn't follow from the mean Born charges, since their principal values run from 0.71 to 1.42 for Rb and from −2.74 to −1.72 for S."]}, "run_times": {"this_property": ["r²SCAN+rVV10 finite-difference Γ-point phonons with their ground state (22 atoms, 36 k-points): 2.7 min on 16 vCPUs (AMD EPYC).", "r²SCAN DFPT permittivity and Born charges with their ground state (22 atoms, 36 k-points, further k-points of its own for the field's response): 36 s on 16 vCPUs (AMD EPYC).", "Together these used 53 vCPU-minutes."]}}